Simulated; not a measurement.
{"formula": "Zr2CrCo3", "space_group": "R-3m", "property": "Bader charges", "method": {"name": "r²SCAN, with Bader's analysis of the density", "program": "our DFT code", "known_error": "In our tests on over 100 crystals, our DFT code's and VASP's mean charges of an element differed by 0.01 e in the median, and by about 0.3 e at most, in perchlorates, where our DFT code's match a calculation with all the electrons."}, "notes": ["A Bader charge is not an oxidation state: in a salt it's usually smaller, and in an alloy it also counts how the atoms share the space.", "Our own script averages the atoms' charges, and gives any maximum of the density on a bond between two like atoms of a non-metal or metalloid to those atoms.", "Electrons between the atoms, as in an electride, count as an atom's unless the density has a maximum there.", "The remaining notes are on the crystal's structure and ground state.", "r²SCAN puts the magnetic metals Cr, Fe and Co too low in energy beside many of their compounds, so one that has been made can seem unstable, most of all where that element is among its competing phases.", "r²SCAN can give a metal moments that are too large, or that the real one lacks, and can choose the wrong order."], "structure": {"cell": {"a": 4.973, "c": 12.175}, "sites": [["Zr", "6c", 0, 0, 0.3748], ["Cr", "3a", 0, 0, 0], ["Co", "9d", 0.5, 0, 0.5]], "relaxed_in": "r²SCAN", "starting_structure": "a calculated one from the Alexandria database"}, "values": {"mean_charges_e": {"Zr": 1.32, "Cr": -0.02, "Co": -0.88}, "mean_basin_volumes_Å3": {"Zr": 14.3, "Cr": 13.3, "Co": 15.0}}, "ground_state": {"method": "r²SCAN", "program": "our DFT code", "energy_above_hull_meV_per_atom": 107, "magnetic_order": "ferromagnetic"}, "run_times": {"this_property": ["Our DFT code, r²SCAN single point with Bader charges (6 atoms, 1,024 k-points, spin-polarised): 56 s on 4 vCPUs (AMD EPYC)."]}}